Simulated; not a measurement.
{"formula": "V12PtSi3", "space_group": "Pmmm", "property": "electric field gradients and quadrupole couplings", "method": {"name": "r²SCAN", "program": "dft", "known_error": "These runs use's own PAW data, which differ from the ground state's."}, "notes": ["The gradients are for atoms at rest. Vzz is the tensor's principal value of largest size. A coupling is the size of eQVzz/h, for the isotope's tabulated quadrupole moment Q (Stone, IAEA, INDC(NDS)-0833, 2021). A site's number counts its element's sites in the structure's order.", "Spin–orbit coupling is left out, which can move the gradients at and beside Pt. In our tests it moved some heavy elements' by next to nothing, and Bi's in Bi₂Se₃ by over half.", "We haven't compared a gradient at Pt with measurement, so the known error doesn't cover it."], "caution": "Some of these results are doubtful; see the notes after them.", "values": {"sites": {"V1": {"Vzz_1e21_V_per_m2": 1.99, "asymmetry": 0.8, "isotope": "51V", "quadrupole_coupling_size_MHz": 2.5, "highest_NQR_line_MHz": 0.5}, "V2": {"Vzz_1e21_V_per_m2": 2.74, "asymmetry": 0.48, "isotope": "51V", "quadrupole_coupling_size_MHz": 3.44, "highest_NQR_line_MHz": 0.72}, "V3": {"Vzz_1e21_V_per_m2": -2.56, "asymmetry": 0.9, "isotope": "51V", "quadrupole_coupling_size_MHz": 3.22, "highest_NQR_line_MHz": 0.631}, "V4": {"Vzz_1e21_V_per_m2": -1.06, "asymmetry": 0.57, "isotope": "51V", "quadrupole_coupling_size_MHz": 1.33, "highest_NQR_line_MHz": 0.276}, "V5": {"Vzz_1e21_V_per_m2": 1.58, "asymmetry": 0.57, "isotope": "51V", "quadrupole_coupling_size_MHz": 1.99, "highest_NQR_line_MHz": 0.413}, "Pt": {"Vzz_1e21_V_per_m2": -7.35, "asymmetry": 0.21, "Vzz_axis": "along b"}, "Si1": {"Vzz_1e21_V_per_m2": 0.59, "asymmetry": 0.96}, "Si2": {"Vzz_1e21_V_per_m2": -0.07, "asymmetry": 0.95}}}, "structure": {"cell": {"a": 4.706, "b": 4.704, "c": 9.406}, "sites": [["V", "2m", 0, 0.2477, 0], ["V", "2n", 0, 0.2494, 0.5], ["V", "2s", 0.5, 0, 0.1218], ["V", "2s", 0.5, 0, 0.3698], ["V", "4x", 0.2469, 0.5, 0.2546], ["Pt", "1f", 0.5, 0.5, 0], ["Si", "1h", 0.5, 0.5, 0.5], ["Si", "2q", 0, 0, 0.2523]], "relaxed_in": "r²SCAN", "starting_structure": "a calculated one from the Alexandria database"}, "ground_state": {"method": "r²SCAN", "program": "dft", "energy_above_hull_meV_per_atom": 0, "magnetic_order": "none"}, "notes_on_the_results": {"notes": ["By Löwdin's projections in the DFT code, Pt's d orbitals hold 8.73 electrons, and dxy + dx²−y² − (dxz + dyz)/2 − dz² is 0.00, with z along the axis of Vzz. These counts move charge from anions to cations, so they compare only between sites with like neighbours, and to about 0.03 electron. A positive imbalance makes Vzz more positive, but uneven p orbitals, which aren't counted, often outweigh it.", "The gradient at Pt is what is left of large parts that cancel.", "At V1, V2, V3, V4, V5, Si1 and Si2, a coarser mesh of k-points may change the gradient by up to a quarter, or by 0.04 × 10²¹ V/m² where it is small.", "Where the asymmetry is near 1, Vzz's sign and axis say little."]}, "run_times": {"this_property": ["r²SCAN single point with electric field gradients (16 atoms, 900 k-points): 2.4 min on 4 vCPUs (Intel Xeon).", "r²SCAN single point with electric field gradients on a coarser k-mesh as a check (16 atoms, 448 k-points): 1.8 min on 4 vCPUs (Intel Xeon).", "r²SCAN single point (16 atoms, 448 k-points): 21 s on 16 vCPUs (AMD EPYC).", "Together these used 23 vCPU-minutes."]}}